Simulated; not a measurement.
{"formula": "Sc8Cu2Zn", "space_group": "C2/m", "property": "magnetic ground state among collinear orders", "method": {"name": "r²SCAN", "program": "dft", "known_error": "On metals with no moment on V to Ni or in an f shell in our tests, it told rightly whether a magnet has a net moment or is an antiferromagnet in 4 of 7, gave moments to 7 of 18 that have no magnetic order, and made weak magnets' moments several times too large. Its competing phases and elements may have used any of our builds. Put on one zero, their energies agreed within 0.13 meV per atom in nine of ten, but about one magnetic run in fifty ended in another state."}, "notes": ["The moments are spins alone, and a site's is that within a sphere whose radius is about 0.4 of its atom's shortest bond.", "A label such as Sc1 counts that element's sites, in the structure's order.", "The polarisation is averaged over about 0.1 eV."], "caution": "Some of these results are doubtful; see the notes after them.", "values": {"magnetic_order": "ferromagnetic", "kind_of_order_is_decided_in_this_method": false, "net_moment_μB_per_formula_unit": 1.38, "magnetisation_T": 0.07, "site_moments_μB": {"Sc1": 0.18, "Sc4": 0.19}, "spin_polarisation_at_fermi_level_percent": 15, "list_of_orders": [{"order": "parallel spins", "energy_meV_per_magnetic_atom": 0}, {"order": "spins opposed in all of the Sc1–Sc1 pairs at 4.27 Å and none at 4.84 Å (0.2 μB on only half of the Sc)", "energy_meV_per_magnetic_atom": 0.7}, {"order": "spins opposed in none of the Sc4–Sc4 pairs at 3.83 Å, none of the Sc1–Sc1 pairs at 4.27 Å, none of the Sc4–Sc4 pairs at 4.71 Å and all of the Sc1–Sc1 pairs at 4.84 Å", "energy_meV_per_magnetic_atom": 0.8}]}, "structure": {"cell": {"a": 17.587, "b": 3.276, "c": 8.216, "beta": 103.23}, "sites": [["Sc", "4i", 0.1186, 0, 0.4781], ["Sc", "4i", 0.1952, 0, 0.8528], ["Sc", "4i", 0.3704, 0, 0.8554], ["Sc", "4i", 0.4663, 0, 0.2613], ["Cu", "4i", 0.2544, 0, 0.3763], ["Zn", "2a", 0, 0, 0]], "relaxed_in": "r²SCAN", "starting_structure": "a calculated one from the Alexandria database"}, "ground_state": {"method": "r²SCAN", "program": "dft", "energy_above_hull_meV_per_atom": 89}, "notes_on_the_results": {"notes": ["By their coarse meshes of k-points, the list's energies can be several meV off.", "The magnetic order is undecided, since the lowest states are too close to rank with confidence. One of them has opposed spins and no net moment, and the values are for another. DFT often gives a metal weak moments that the real one lacks, so this one's may not be real.", "This is the lowest state found from 27 collinear starts. The list's distances and energies, per magnetic atom, are from rougher runs with fewer k-points, on the structure relaxed from parallel spins. With the two compared states relaxed and with the full k-points, the best other state lies 0.3 meV per magnetic atom higher. The list leaves out further states, from +1.1 up. The atoms that count as magnetic here are half of the Sc."]}}